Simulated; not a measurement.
{"formula": "Ti5Nb5Sn6", "space_group": "Amm2", "property": "electric field gradients and quadrupole couplings", "method": {"name": "r²SCAN", "program": "dft", "known_error": "In our tests on 74 crystals, 83 quadrupole couplings of various elements lay typically 10% from the measured ones, and within 25% four times in five, though small ones can be far off."}, "notes": ["The gradients are for atoms at rest. Vzz is the tensor's principal value of largest size. A coupling is the size of eQVzz/h, for the isotope's tabulated quadrupole moment Q (Stone, IAEA, INDC(NDS)-0833, 2021). A site's number counts its element's sites in the structure's order.", "Spin–orbit coupling is left out, which can move the gradients at and beside Sn. In our tests it moved some heavy elements' by next to nothing, and Bi's in Bi₂Se₃ by over half."], "caution": "Some of these results are doubtful; see the notes after them.", "values": {"sites": {"Ti1": {"Vzz_1e21_V_per_m2": 1.99, "asymmetry": 0.04, "isotope": "49Ti", "quadrupole_coupling_size_MHz": 11.9, "highest_NQR_line_MHz": 2.54}, "Ti2": {"Vzz_1e21_V_per_m2": -3.4, "asymmetry": 0.21, "isotope": "49Ti", "quadrupole_coupling_size_MHz": 20.3, "highest_NQR_line_MHz": 4.33}, "Nb1": {"Vzz_1e21_V_per_m2": 1.96, "asymmetry": 0.55, "Vzz_axis": "along c", "isotope": "93Nb", "quadrupole_coupling_size_MHz": 15.2, "highest_NQR_line_MHz": 2.47}, "Nb2": {"Vzz_1e21_V_per_m2": 4.04, "asymmetry": 0.61, "Vzz_axis": "towards a neighbouring Sn", "isotope": "93Nb", "quadrupole_coupling_size_MHz": 31.3, "highest_NQR_line_MHz": 5.05}, "Nb3": {"Vzz_1e21_V_per_m2": -0.95, "asymmetry": 0.89, "Vzz_axis": "at 41° to its shortest bond (to Nb)", "isotope": "93Nb", "quadrupole_coupling_size_MHz": 7.33, "highest_NQR_line_MHz": 1.14}, "Sn1": {"Vzz_1e21_V_per_m2": 17.4, "asymmetry": 0.72}, "Sn2": {"Vzz_1e21_V_per_m2": -14.4, "asymmetry": 0.45}, "Sn3": {"Vzz_1e21_V_per_m2": 14.9, "asymmetry": 0.63}, "Sn4": {"Vzz_1e21_V_per_m2": -13.2, "asymmetry": 0.23}}}, "structure": {"cell": {"a": 5.353, "b": 14.087, "c": 8.116}, "sites": [["Ti", "2a", 0, 0, 0], ["Ti", "8f", 0.2456, 0.1677, 0.2529], ["Nb", "2b", 0.5, 0, 0.5513], ["Nb", "4d", 0, 0.1271, 0.6223], ["Nb", "4e", 0.5, 0.1022, 0.852], ["Sn", "2a", 0, 0, 0.3576], ["Sn", "2b", 0.5, 0, 0.158], ["Sn", "4d", 0, 0.192, 0.9467], ["Sn", "4e", 0.5, 0.2046, 0.547]], "relaxed_in": "r²SCAN", "starting_structure": "a calculated one from the Alexandria database"}, "ground_state": {"method": "r²SCAN", "program": "dft", "energy_above_hull_meV_per_atom": 54, "magnetic_order": "none"}, "notes_on_the_results": {"notes": ["By Löwdin's projections, Nb1's d orbitals hold 4.29 electrons, and dxy + dx²−y² − (dxz + dyz)/2 − dz² is −0.02, with z along the axis of Vzz; Nb2's d orbitals hold 4.40 electrons, and dxy + dx²−y² − (dxz + dyz)/2 − dz² is +0.06, with z along the axis of Vzz; Nb3's d orbitals hold 4.34 electrons, and dxy + dx²−y² − (dxz + dyz)/2 − dz² is −0.09, with z along the axis of Vzz. These counts move charge from anions to cations, so they compare only between sites with like neighbours, and to about 0.03 electron. A positive imbalance makes Vzz more positive, but uneven p orbitals, which aren't counted, often outweigh it.", "At Ti1, Ti2, Sn1, Sn2, Sn3 and Sn4, a coarser mesh of k-points may change the gradient by up to a quarter, or by 0.04 × 10²¹ V/m² where it is small.", "Where the asymmetry is near 1, Vzz's sign and axis say little."]}, "run_times": {"this_property": ["r²SCAN single point with electric field gradients, 2 runs (16 atoms): 18 s (288 k-points) and 31 s (648 k-points) on 16 vCPUs (AMD EPYC).", "r²SCAN single point (16 atoms, 288 k-points): 28 s on 16 vCPUs (AMD EPYC).", "Together these used 21 vCPU-minutes."]}}